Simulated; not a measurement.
{"formula": "C14H7F4NO", "space_group": "P-1", "property": "effective masses", "method": {"name": "r²SCAN+rVV10 without spin–orbit coupling or phonons, as the bare bands' conductivity masses, averaged over each edge's carriers at 300 K", "program": "The DFT code and BoltzTraP2 26.3.1"}, "notes": ["A carrier's mass is the harmonic mean over directions.", "The distance to the next band is the least at one k-point, among the states within 0.1 eV of the edge.", "A density-of-states mass gives the effective density of states at 300 K, and can lie under the conductivity mass where a band isn't parabolic.", "Values are capped at 50 mₑ. A heavier mass is only rough, and the interpolation's noise can make it far too light.", "Coordinates of k are in the reciprocal axes of the conventional cell.", "The remaining notes are on the crystal's structure and ground state.", "In a crystal of molecules, the gap in r²SCAN+rVV10 was typically 35 to 45% narrower than by G₀W₀ in our tests."], "values": {"electron_mass_mₑ": "over 50", "electron_masses_by_direction_mₑ": {"at 10° from [011]": "over 50", "at 28° from [01−1]": "over 50", "along a": "over 50"}, "electron_density_of_states_mass_mₑ": 23, "effective_density_of_conduction_states_at_300_K_per_cm3": 2.8e+21, "conduction_bottom_at": "zone-boundary point k = (0.5, 0.5, 0)", "distance_to_the_next_conduction_band_eV": 0.18, "hole_mass_mₑ": "over 50", "hole_masses_by_direction_mₑ": {"along b": "over 50", "at 19° from the normal to the ab plane": "over 50", "at 19° from a": "over 50"}, "hole_density_of_states_mass_mₑ": 21, "effective_density_of_valence_states_at_300_K_per_cm3": 2.4e+21, "valence_top_at": "zone-boundary point k = (0.5, 0.5, 0.5)", "distance_to_the_next_valence_band_eV": 0.08}, "structure": {"cell": {"a": 6.161, "b": 7.117, "c": 12.09, "alpha": 88.11, "beta": 80.51, "gamma": 87.41}, "sites": [["C", "2i", 0.0567, 0.3248, 0.2171], ["C", "2i", 0.0852, 0.2515, 0.4104], ["C", "2i", 0.0995, 0.1816, 0.6051], ["C", "2i", 0.1035, 0.1161, 0.8024], ["C", "2i", 0.1133, 0.8062, 0.1716], ["C", "2i", 0.1239, 0.7443, 0.3694], ["C", "2i", 0.1391, 0.6806, 0.5553], ["C", "2i", 0.1655, 0.6092, 0.7494], ["C", "2i", 0.1808, 0.2571, 0.2952], ["C", "2i", 0.2015, 0.1827, 0.4936], ["C", "2i", 0.2056, 0.1114, 0.6937], ["C", "2i", 0.2234, 0.74, 0.255], ["C", "2i", 0.2605, 0.61, 0.6394], ["C", "2i", 0.3511, 0.283, 0.0662], ["H", "2i", 0.2537, 0.5547, 0.8147], ["H", "2i", 0.3502, 0.2076, 0.2719], ["H", "2i", 0.3775, 0.3097, -0.0238], ["H", "2i", 0.3708, 0.1313, 0.4721], ["H", "2i", 0.3823, 0.1333, 0.0836], ["H", "2i", 0.4271, 0.5535, 0.6132], ["H", "2i", 0.4624, 0.3654, 0.1049], ["O", "2i", 0.1277, 0.3387, 0.1056], ["N", "2i", 0.2382, 0.6783, 0.448], ["F", "2i", 0.203, 0.0464, 0.8855], ["F", "2i", 0.2073, 0.7992, 0.0644], ["F", "2i", 0.4108, 0.0364, 0.6705], ["F", "2i", 0.428, 0.6661, 0.2269]], "relaxed_in": "r²SCAN+rVV10", "starting_structure": "a measured one from the Crystallography Open Database"}, "ground_state": {"method": "r²SCAN+rVV10", "program": "dft", "energy_above_hull_meV_per_atom": 354, "magnetic_order": "none"}, "notes_on_the_results": {"notes": ["Electrons, whose edge lies at the zone-boundary point k = (0.5, 0.5, 0): 210 mₑ at 10° from [011], 220 at 28° from [01−1] and 1500 along a, with a harmonic mean of 300. Their density-of-states mass, with all bands and valleys, is 23.0 mₑ. At the edge's own wavevector, the next band lies 0.23 eV higher. Among the states within 0.1 eV of the edge, that vertical distance falls to about 0.18 eV.", "The valence band comes within 0.02 eV of its top at the zone-boundary point k = (0.5, 0.5, 0) too.", "Holes, whose edge lies at the zone-boundary point k = (0.5, 0.5, 0.5): 56 mₑ along b, 260 at 19° from the normal to the ab plane and 1000 at 19° from a, with a harmonic mean of 130. Their band comes within 0.02 eV of that edge at the zone-boundary point k = (0.5, 0.5, 0), where the gap counts as direct. Their density-of-states mass, with all bands and valleys, is 20.8 mₑ. At the edge's own wavevector, the next band lies 0.19 eV lower. Among the states within 0.1 eV of the edge, that vertical distance falls to about 0.08 eV.", "The remaining notes are on the crystal's structure and ground state.", "Its volume ends 8% smaller than in the measured structure from which it began. The calculation leaves out thermal and zero-point expansion."], "on_the_method": {"known_error": "We have no test on crystals of molecules or on bands as narrow as its electrons' and holes', whose masses depend strongly on the functional, and whose real carriers often hop as small polarons."}}, "run_times": {"this_property": ["r²SCAN+rVV10 single point with band energies, 5 runs (54 atoms, 24 k-points): from 7 s (bands at 1 k-point) to 53 s (bands at 320 k-points) on 16 vCPUs (AMD EPYC), summing to 2.2 min.", "BoltzTraP2, band interpolation and Boltzmann transport (54 atoms, 4 bands, 55 irreducible k-points): 4 s on 4 vCPUs (AMD EPYC).", "Together these used 36 vCPU-minutes."]}}